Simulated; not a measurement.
{"material": "amorphous SiO₂/largely crystalline HfO₂ with an oxide layer of 75% Pr and 25% Sc", "family": "dipole layers between amorphous silica and largely crystalline hafnia", "design": {"dopant": "Pr", "codopant": "Sc", "share": 25}, "added_cations_1e14_per_cm2": {"Pr": 5.44, "Sc": 1.81}, "method": "Learned potentials made this structure. NEP89 quenched the two films, and PET-MAD relaxed them, and then, with every mass set to 25 u, melted the middle of the stack at 5000 K, held it at 3200 K for 4.5 ps, cooled it to 1400 K in 9 ps and then to 100 K, and relaxed it. r²SCAN in our DFT code at 500 eV (PAW, Γ point, dipole correction) then relaxed it for up to 12 steps, towards 0.12 eV/Å. Atoms tagged 0 stayed where the potentials put them, and those tagged 2 moved as one body. The undoped stacks' and crystalline oxides' values were calculated beforehand in our DFT code, with the same PAW files. A threshold shift is the vacuum step of a blank, which is the same stack with a layer of HfO₂, less this stack's. The learned potential is poor for open 4f shells, so it melted La in place of Pr, and only the DFT relaxation tells the two apart. There Pr is trivalent, with its 4f electrons held in the core, so their levels are left out of the gap.", "check_against_measurements": "This method missed its check: for six elements, differences between mean shifts were 0.32 V off, where 0.25 was allowed and predicting no change gives 0.44. That supports a large change's direction, and not its size. The other quantities are unchecked. No measured shift was compared for Pr. Measured with Sc alone, in other stacks: −0.05 V for a whole film of its oxide, with fixed charge taken out (Adachi et al., ECS Transactions 11(4), 157, 2007).", "limits": "There is no silicon channel, gate metal or fixed charge, and the layer was put at the interface by hand. The potentials have no explicit long-range electrostatics. PET-MAD's energies favour large dipoles more than r²SCAN's do, so it probably exaggerates differences between layers. The slab's free faces can set its gap. The melt's height is fixed by an assumed volume for each oxide, which the added thickness mostly repeats.", "note": "This is one small glass. Its step scatters from glass to glass by 0.6 to 1.2 V, depending on the layer, so only the mean of many is a prediction. A state's shares are as our DFT code divides it among the atoms, and another division would give other shares.", "caution": "Some of these results are doubtful; see the notes after them.", "zero_of_the_shifts": "The blank only adds HfO₂ to HfO₂, which should shift nothing, yet its vacuum step lies 0.26 ± 0.05 V from that of the stack with no layer, for an unknown cause. So the zero of these shifts is unsure by about that much, and those from the blank were mostly more negative than the measured ones.", "threshold_shift_of_all_cells_V": {"mean": -0.651, "standard_error": 0.072, "cells": 128, "mean_from_the_stack_with_no_layer": -0.387}, "r2SCAN": {"vacuum_step_hafnia_less_silica_eV": 1.199, "slab_gap_eV": 2.076, "highest_filled_state_shares": {"O": 0.95, "Si": 0.0, "Hf": 0.05, "Sc": 0.0, "Pr": 0.0}, "lowest_empty_state_shares": {"O": 0.51, "Si": 0.48, "Hf": 0.0, "Sc": 0.0, "Pr": 0.0}, "threshold_shift_V": -2.489, "largest_force_left_eV_per_angstrom": 0.098, "dopants": {"Pr": {"effective_coordination_number": 5.13, "oxygen_bond_angstrom": 2.406, "share_of_its_oxygens_on_Si": 0.18, "share_of_its_oxygens_on_Hf": 0.82}, "Sc": {"effective_coordination_number": 4.95, "oxygen_bond_angstrom": 2.08, "share_of_its_oxygens_on_Si": 0.0, "share_of_its_oxygens_on_Hf": 0.9}}, "Si_O_Si_bridges": 45, "oxygens_on_one_Si": 6, "O_O_bonds": 0}, "structure_from_the_learned_potentials": {"cell_angstrom": [10.5, 10.5, 29.0], "elements": "O Si O Si O O O Si Si Si Si O O O O O O O Si O O O O O O O O Si Si O O O Si Si Si Si O O O O O Si O Si Si O O Si O O O Si Si Si O O Si O O O O O O O O O O Si Si O O Si O O O Hf Hf O O O O Hf Hf O O Hf O O O Hf Hf O Hf O O O O O O Hf Hf Hf O Hf Hf O O O O O O O O O Hf Hf Hf O O O O Hf Hf O O O Hf O O Hf O Hf Hf O Hf O O O O Hf O O O O O O O Sc O Pr Pr Sc O Pr Pr O Pr O O Pr O O O O", "tags": "00011100100010000111001100100010110000110000111000011111110011111011111012211122112222122111112111222211121111111112222122222211112121212212222211111111111111111111", "positions_angstrom": [[5.39, 8.342, 5.663], [2.246, 3.444, 5.746], [2.34, 6.485, 7.731], [1.736, 8.588, 11.606], [0.563, 4.27, 11.535], [8.877, 8.472, 15.958], [1.194, 2.421, 5.029], [0.856, 8.887, 6.245], [0.038, 4.997, 10.144], [4.861, 2.137, 6.361], [2.404, 6.354, 6.101], [0.125, 1.775, 7.354], [9.612, 9.205, 10.189], [1.341, 10.381, 5.807], [5.27, 7.155, 7.978], [6.27, 3.005, 6.373], [5.158, 4.375, 8.221], [3.667, 5.183, 13.686], [10.413, 3.064, 12.548], [6.244, 9.947, 15.356], [3.773, 2.955, 5.454], [7.704, 4.504, 8.257], [9.993, 3.888, 13.842], [7.903, 7.838, 11.801], [3.962, 6.274, 5.733], [1.108, 8.76, 7.842], [2.101, 8.354, 10.023], [6.443, 4.4, 7.226], [5.823, 9.786, 6.276], [7.312, 9.922, 5.687], [7.764, 0.449, 10.141], [1.628, 7.661, 5.506], [6.463, 7.2, 11.325], [5.99, 2.98, 11.472], [0.986, 2.712, 8.334], [5.941, 8.342, 8.834], [6.418, 5.698, 6.234], [5.719, 9.681, 7.905], [1.896, 10.179, 11.938], [0.149, 8.184, 12.18], [4.353, 1.982, 7.912], [0.433, 1.247, 5.85], [5.031, 0.62, 5.803], [8.786, 10.09, 6.24], [9.216, 8.812, 11.728], [5.55, 8.296, 10.451], [2.664, 7.655, 12.464], [1.553, 7.498, 8.744], [9.752, 8.802, 5.977], [9.444, 0.815, 5.388], [1.853, 4.984, 5.411], [5.224, 5.349, 13.478], [7.609, 4.808, 9.834], [1.883, 0.617, 13.281], [9.242, 2.2, 11.773], [1.053, 1.989, 12.957], [8.12, 1.034, 11.626], [4.688, 2.847, 10.509], [0.121, 3.906, 8.981], [8.699, 10.322, 7.855], [7.561, 8.341, 8.984], [8.677, 10.211, 12.456], [6.052, 5.41, 14.884], [0.68, 6.381, 9.623], [2.372, 2.668, 9.47], [2.088, 3.343, 7.345], [5.671, 6.753, 12.661], [8.393, 9.717, 9.266], [4.009, 3.067, 9.028], [6.57, 5.948, 10.316], [7.21, 3.412, 10.518], [5.295, 6.881, 6.376], [6.556, 0.54, 20.303], [7.771, 0.56, 23.967], [7.443, 9.31, 22.154], [6.931, 5.873, 19.536], [0.668, 9.293, 19.292], [4.983, 6.05, 18.94], [10.212, 0.565, 23.916], [4.914, 9.317, 21.958], [6.614, 1.564, 12.135], [1.967, 5.864, 16.963], [1.08, 4.06, 22.442], [2.52, 4.059, 23.969], [4.961, 7.565, 23.916], [8.917, 5.81, 23.542], [1.495, 7.249, 15.468], [7.771, 4.06, 23.971], [2.194, 2.31, 22.155], [0.591, 2.55, 18.945], [9.073, 7.021, 17.21], [3.506, 0.323, 16.632], [10.082, 3.763, 15.983], [9.081, 2.485, 19.031], [2.521, 0.559, 23.969], [8.735, 5.289, 16.196], [3.916, 8.684, 14.841], [5.17, 2.135, 18.57], [7.443, 2.312, 22.155], [3.665, 5.81, 23.544], [3.666, 9.309, 23.542], [6.33, 4.062, 22.444], [5.45, 2.415, 15.745], [0.353, 5.755, 19.689], [2.311, 9.148, 16.036], [2.193, 9.31, 22.154], [3.282, 7.541, 17.279], [6.423, 4.008, 20.309], [0.842, 9.754, 17.357], [0.843, 3.956, 20.363], [2.508, 5.594, 19.01], [6.586, 4.182, 17.882], [7.398, 0.685, 17.873], [1.122, 7.544, 20.343], [7.13, 9.349, 19.263], [1.08, 0.56, 22.443], [8.917, 2.311, 23.544], [10.212, 4.066, 23.913], [10.166, 2.318, 21.958], [8.918, 5.905, 19.225], [7.772, 7.56, 23.968], [1.081, 7.561, 22.441], [8.916, 9.31, 23.543], [2.521, 7.559, 23.967], [10.165, 9.32, 21.957], [10.164, 5.819, 21.957], [6.837, 3.829, 15.972], [7.196, 7.256, 17.899], [1.024, 0.698, 19.986], [4.278, 4.114, 18.638], [2.193, 5.809, 22.154], [7.152, 2.275, 19.33], [6.33, 7.56, 22.443], [1.314, 10.348, 14.596], [6.33, 0.56, 22.442], [0.492, 2.108, 16.831], [7.443, 5.81, 22.156], [10.212, 7.566, 23.913], [6.603, 7.691, 20.352], [3.666, 2.31, 23.544], [4.916, 2.316, 21.96], [4.961, 4.064, 23.915], [4.962, 0.562, 23.915], [4.914, 5.819, 21.959], [8.999, 5.334, 10.431], [8.4, 2.604, 15.763], [2.713, 2.706, 18.752], [3.436, 7.362, 19.333], [5.794, 4.038, 12.654], [9.258, 0.135, 16.464], [3.685, 0.736, 19.818], [5.585, 0.614, 16.875], [3.39, 1.116, 13.639], [2.981, 2.463, 15.819], [5.054, 10.007, 13.525], [0.484, 7.061, 17.962], [5.489, 7.698, 16.367], [9.109, 9.166, 18.81], [5.477, 9.374, 18.142], [1.546, 5.987, 13.539], [2.763, 9.252, 19.304], [0.421, 4.502, 17.839], [3.724, 4.555, 16.844], [1.466, 4.5, 15.461]]}, "structure_after_r2SCAN": {"cell_angstrom": [10.5, 10.5, 29.0], "elements": "O Si O Si O O O Si Si Si Si O O O O O O O Si O O O O O O O O Si Si O O O Si Si Si Si O O O O O Si O Si Si O O Si O O O Si Si Si O O Si O O O O O O O O O O Si Si O O Si O O O Hf Hf O O O O Hf Hf O O Hf O O O Hf Hf O Hf O O O O O O Hf Hf Hf O Hf Hf O O O O O O O O O Hf Hf Hf O O O O Hf Hf O O O Hf O O Hf O Hf Hf O Hf O O O O Hf O O O O O O O Sc O Pr Pr Sc O Pr Pr O Pr O O Pr O O O O", "tags": "00011100100010000111001100100010110000110000111000011111110011111011111012211122112222122111112111222211121111111112222122222211112121212212222211111111111111111111", "positions_angstrom": [[5.39, 8.342, 5.663], [2.246, 3.444, 5.746], [2.34, 6.485, 7.731], [1.77, 8.541, 11.596], [0.593, 4.27, 11.484], [9.08, 8.481, 15.763], [1.194, 2.421, 5.029], [0.856, 8.887, 6.245], [0.03, 5.008, 10.13], [4.861, 2.137, 6.361], [2.404, 6.354, 6.101], [0.125, 1.775, 7.354], [9.622, 9.184, 10.158], [1.341, 10.381, 5.807], [5.27, 7.155, 7.978], [6.27, 3.005, 6.373], [5.158, 4.375, 8.221], [3.665, 5.13, 13.542], [10.431, 3.039, 12.476], [6.286, 9.835, 15.32], [3.773, 2.955, 5.454], [7.704, 4.504, 8.257], [10.014, 3.882, 13.748], [7.915, 7.846, 11.764], [3.962, 6.274, 5.733], [1.108, 8.76, 7.842], [2.13, 8.338, 9.998], [6.443, 4.4, 7.226], [5.823, 9.786, 6.276], [7.312, 9.922, 5.687], [7.743, 0.408, 10.131], [1.628, 7.661, 5.506], [6.472, 7.204, 11.316], [6.007, 2.973, 11.475], [0.986, 2.712, 8.334], [5.941, 8.342, 8.834], [6.418, 5.698, 6.234], [5.719, 9.681, 7.905], [1.941, 10.127, 11.91], [0.168, 8.147, 12.14], [4.353, 1.982, 7.912], [0.433, 1.247, 5.85], [5.031, 0.62, 5.803], [8.786, 10.09, 6.24], [9.245, 8.801, 11.712], [5.571, 8.315, 10.44], [2.682, 7.551, 12.385], [1.553, 7.498, 8.744], [9.752, 8.802, 5.977], [9.444, 0.815, 5.388], [1.853, 4.984, 5.411], [5.217, 5.353, 13.443], [7.6, 4.81, 9.834], [1.9, 0.599, 13.236], [9.25, 2.202, 11.676], [1.053, 1.942, 12.836], [8.138, 1.022, 11.6], [4.689, 2.834, 10.517], [0.121, 3.906, 8.981], [8.699, 10.322, 7.855], [7.565, 8.322, 8.929], [8.73, 10.216, 12.419], [6.021, 5.441, 14.853], [0.642, 6.392, 9.578], [2.367, 2.64, 9.452], [2.088, 3.343, 7.345], [5.683, 6.755, 12.635], [8.392, 9.692, 9.259], [4.013, 3.05, 9.047], [6.572, 5.964, 10.288], [7.189, 3.404, 10.474], [5.295, 6.881, 6.376], [6.586, 0.511, 20.153], [7.836, 0.542, 23.793], [7.508, 9.292, 21.979], [6.992, 5.872, 19.356], [0.738, 9.278, 19.222], [5.064, 6.077, 18.668], [10.277, 0.547, 23.742], [4.98, 9.298, 21.783], [6.642, 1.558, 12.114], [2.012, 5.805, 16.851], [1.146, 4.042, 22.268], [2.585, 4.04, 23.795], [5.027, 7.546, 23.741], [8.982, 5.792, 23.368], [1.526, 7.176, 15.353], [7.836, 4.042, 23.797], [2.259, 2.292, 21.98], [0.666, 2.5, 18.847], [9.152, 7.051, 17.025], [3.567, 0.232, 16.532], [10.113, 3.724, 15.911], [9.142, 2.404, 18.83], [2.586, 0.541, 23.794], [8.805, 5.287, 16.057], [3.901, 8.612, 14.734], [5.252, 2.117, 18.419], [7.508, 2.293, 21.981], [3.731, 5.791, 23.369], [3.732, 9.29, 23.368], [6.396, 4.043, 22.27], [5.496, 2.363, 15.622], [0.381, 5.726, 19.546], [2.33, 9.098, 15.964], [2.258, 9.292, 21.98], [3.278, 7.521, 17.172], [6.453, 4.006, 20.122], [0.91, 9.749, 17.288], [0.919, 3.929, 20.198], [2.599, 5.539, 18.89], [6.638, 4.172, 17.703], [7.441, 0.622, 17.763], [1.195, 7.499, 20.182], [7.189, 9.314, 19.111], [1.145, 0.542, 22.269], [8.982, 2.292, 23.37], [10.277, 4.047, 23.738], [10.231, 2.299, 21.784], [8.962, 5.88, 19.063], [7.837, 7.542, 23.794], [1.146, 7.542, 22.266], [8.982, 9.292, 23.369], [2.586, 7.54, 23.792], [10.23, 9.301, 21.783], [10.23, 5.801, 21.783], [6.866, 3.783, 15.826], [7.298, 7.344, 17.748], [1.133, 0.689, 19.884], [4.351, 4.107, 18.5], [2.258, 5.79, 21.98], [7.208, 2.238, 19.222], [6.396, 7.542, 22.268], [1.312, 10.335, 14.536], [6.395, 0.541, 22.268], [0.555, 2.051, 16.709], [7.509, 5.791, 21.982], [10.277, 7.547, 23.739], [6.646, 7.663, 20.19], [3.731, 2.291, 23.37], [4.981, 2.298, 21.786], [5.026, 4.046, 23.741], [5.027, 0.543, 23.74], [4.98, 5.8, 21.785], [8.993, 5.326, 10.431], [8.447, 2.56, 15.656], [2.78, 2.639, 18.508], [3.491, 7.328, 19.226], [5.863, 4.052, 12.638], [9.35, 0.155, 16.452], [3.783, 0.684, 19.663], [5.634, 0.574, 16.775], [3.392, 1.122, 13.597], [2.975, 2.412, 15.844], [5.051, 9.995, 13.52], [0.539, 7.003, 17.818], [5.467, 7.663, 16.326], [9.194, 9.174, 18.671], [5.469, 9.369, 18.089], [1.531, 5.897, 13.486], [2.813, 9.2, 19.176], [0.48, 4.451, 17.72], [3.78, 4.519, 16.706], [1.499, 4.421, 15.353]]}, "notes_on_the_results": {"known_limit": "Where our DFT code holds a lanthanide's 4f shell in the core, it uses pslibrary's PAW files with an added f projector. That projector was set by agreement with VASP, so a repeat in VASP isn't wholly independent. "}, "run_times": ["melt and quench of 2 cells with the learned potential PET-MAD, 64 runs (164 atoms): 2,229 to 6,141 s each on 4 vCPUs (AMD EPYC, Intel Xeon).", "r²SCAN relaxation in our DFT code, 128 runs (164 atoms): 141 to 1,591 s each on 16 vCPUs (AMD EPYC, Intel Xeon).", "HSE06 single point in our DFT code, 4 runs (164 atoms): 401 to 1,098 s each on 16 vCPUs (AMD EPYC, Intel Xeon)."]}